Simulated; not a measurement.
{"formula": "La2PtZn3Ge4", "space_group": "P-4m2", "property": "Bader charges", "method": {"name": "r²SCAN, with Bader's analysis of the density", "program": "our DFT code", "known_error": "In our tests on over 100 crystals, our DFT code's and VASP's mean charges of an element differed by 0.01 e in the median, and by about 0.3 e at most, in perchlorates, where our DFT code's match a calculation with all the electrons."}, "notes": ["Sites are numbered by element in the order of the structure's list, and are given only where an element's atoms differ by 0.05 e or more.", "A Bader charge is not an oxidation state: in a salt it's usually smaller, and in an alloy it also counts how the atoms share the space.", "Our own script averages the atoms' charges, and gives any maximum of the density on a bond between two like atoms of a non-metal or metalloid to those atoms.", "Electrons between the atoms, as in an electride, count as an atom's unless the density has a maximum there.", "The values leave out spin–orbit coupling."], "structure": {"cell": {"a": 4.356, "c": 10.318}, "sites": [["La", "2g", 0, 0.5, 0.2454], ["Pt", "1a", 0, 0, 0], ["Zn", "1b", 0.5, 0.5, 0], ["Zn", "2g", 0, 0.5, 0.6313], ["Ge", "1c", 0.5, 0.5, 0.5], ["Ge", "1d", 0, 0, 0.5], ["Ge", "2g", 0, 0.5, 0.8691]], "relaxed_in": "r²SCAN", "starting_structure": "a calculated one from the Alexandria database"}, "values": {"mean_charges_e": {"La": 1.54, "Pt": -1.14, "Zn": 0.06, "Ge": -0.53}, "charges_of_unlike_sites_e": {"Zn1": 0.23, "Zn2": -0.03, "Ge1": -0.58, "Ge2": -0.58, "Ge3": -0.47}, "mean_basin_volumes_Å3": {"La": 22.3, "Pt": 23.3, "Zn": 15.1, "Ge": 20.6}}, "ground_state": {"method": "r²SCAN", "program": "our DFT code", "energy_above_hull_meV_per_atom": 49, "magnetic_order": "none"}, "run_times": {"this_property": ["Our DFT code, r²SCAN single point with Bader charges (10 atoms, 432 k-points): 46 s on 4 vCPUs (AMD EPYC)."]}}